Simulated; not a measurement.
{"material": "amorphous Ti₆₃Hf₂₇Mg₁₀ oxide", "family": "amorphous high-κ oxides", "design": {"base": "Ti", "second": "Mg", "second_percent": 10, "third": "Hf", "third_percent": 27, "fourth": null, "fourth_percent": 0, "nitrogen": 0}, "nominal_atomic_percent": {"Hf": 9.31, "Mg": 3.45, "O": 65.52, "Ti": 21.72}, "method": "The learned potential PET-MAD-S 1.6 cooled 6 melts of about 100 atoms (starting temperature 3100 to 4300 K) at 69 to 95 K/ps, with its pressure corrected to DFT's, to 45% of their starting temperature, and then to 300 K in a few ps. r²SCAN+rVV10 then relaxed each glass's atoms and volume at 0 K. Springs kept the hot anions from pairing. So fast a quench leaves more disorder than a real glass has, and the composition may really crystallise or unmix. VASP then calculated the cells in r²SCAN+rVV10 at one k-point, without spin. A cell counts as relaxed if no force is over 0.15 eV/Å. A learned potential proposes how the ions follow a strain or a field, and directions in which it slides are pinned. That can leave one cell's modulus a fifth too high. The moduli are Voigt's averages, an upper bound. Neighbours are counted within 1.32 times the cation's usual distance to its three nearest anions, and their means are over the cations. The mean bond length averages each kind of bond's median. The formation energy is from the elements' crystals and molecules, whose runs had their own cutoff and k-meshes, with no correction. The electrons' responses are plain r²SCAN's. The spectrum is of independent electrons on a finer mesh, with the empty bands raised by HSE06's shift. Tauc's line is fitted where α is 30,000 to 200,000 per cm, and no gap is given where it ends well below the cells' lowest transitions. The index is at 633 nm, from ε∞ in a finite field, with that spectrum's dispersion.", "check_against_measurements": {"summary": "Against measurements on dense films and bulk glasses of oxides and oxynitrides, this method's mean error, and its root-mean-square error in a change, were: density 1% low and 5% (45 cases); Young's modulus 18% low and 21% (29 cases); index 1% high and 3% (34 cases); dielectric constant κ 3% low and 37% (76 cases); Tauc gap 13% low and 23% (31 cases, and 1 with no value). Over amorphous materials of all sorts, they were 1% high and 2% for 50 bond lengths, and 1% high and 13% for 53 coordination numbers. No formation energy or thermal conductivity was compared.", "properties": {"density": {"bar": "met", "least_change_taken_as_resolved": "12%"}, "Young's modulus": {"bar": "missed, with an error in a change of 21% (23% among films), against a bar of 11% and 64% for predicting no change", "least_change_taken_as_resolved": "26%"}, "refractive index": {"bar": "missed, with an error in a change of 4.1% among films, against a bar of 3.5% and 19% for predicting no change", "least_change_taken_as_resolved": "7%"}, "dielectric constant κ": {"bar": "missed, with an error in a change of 37% (45% among films), against a bar of 15% and 90% for predicting no change", "least_change_taken_as_resolved": "57%"}, "Tauc gap": {"bar": "missed, with an error in a change of 23%, against a bar of 9% and 39% for predicting no change", "least_change_taken_as_resolved": "26%"}, "mean bond length": {"bar": "missed, with an error in a change of 2.7% among films, against a bar of 2% and 22% for predicting no change", "least_change_taken_as_resolved": "4%"}, "mean coordination number": {"bar": "missed, with an error in a change of 13% (15% among films), against a bar of 10% and 69% for predicting no change", "least_change_taken_as_resolved": "17%"}}}, "density_g_per_cm3": {"mean": 5.578, "standard_error": 0.051, "cells": 6}, "youngs_modulus_gpa": {"mean": 128.39, "standard_error": 6.514, "cells": 6}, "refractive_index": {"mean": 2.28, "standard_error": 0.008, "cells": 4}, "static_dielectric_constant": {"mean": 24.574, "standard_error": 0.611, "cells": 4}, "tauc_gap_ev": {"mean": 4.1, "standard_error": 0.036, "cells": 4}, "mean_coordination": {"mean": 5.837, "standard_error": 0.038, "cells": 6}, "mean_bond_length_angstrom": {"mean": 2.003, "standard_error": 0.004, "cells": 6}, "formation_energy_ev_per_atom": {"mean": -3.398, "standard_error": 0.005, "cells": 6}, "reuss_lower_bound_on_youngs_modulus_gpa": 107.893, "neighbours": {"Hf": {"O": {"number": 6.696, "median_distance_angstrom": 2.114}}, "Mg": {"O": {"number": 5.333, "median_distance_angstrom": 2.062}}, "O": {"Hf": {"number": 0.949, "median_distance_angstrom": 2.114}, "Mg": {"number": 0.284, "median_distance_angstrom": 2.062}, "Ti": {"number": 1.841, "median_distance_angstrom": 1.937}}, "Ti": {"O": {"number": 5.55, "median_distance_angstrom": 1.937}}}, "spectrum": {"note": "Near and below the gap it includes the defect states that so fast a quench leaves.", "photon_energy_ev": [3.1, 3.6, 4.1, 4.6, 5.1, 5.6, 6.1, 6.6, 7.1], "epsilon_2": [0.0, 0.0, 0.039, 0.858, 2.923, 4.937, 5.619, 5.264, 5.196]}, "notes_on_the_results": {"remarks": ["HSE06's highest filled and lowest empty levels at Γ, which may be a defect's, lie 4.21, 3.99, 4.30, 3.98 eV apart in the cells. It puts the six levels on each side of the gap 1.21 eV further apart, on average, than r²SCAN does.", "Tauc's line is fitted to the cells' mean r²SCAN spectrum of independent electrons, raised by that much, where α is 30,000 to 200,000 cm⁻¹. α first reaches 10,000 cm⁻¹ at 4.25 eV and 100,000 cm⁻¹ at 4.75 eV.", "The cells' own indices are 2.264, 2.295, 2.290, 2.270, and those cells' mean density is 5.555 g/cm³."]}, "run_times": ["melt and quench on the learned potential PET-MAD-S 1.6 (with VASP's single points, to correct its pressure), 6 runs (98 to 102 atoms): 6,220 to 6,700 s each on 4 vCPUs (AMD EPYC).", "r²SCAN+rVV10 relaxation in VASP, 6 runs (98 to 102 atoms): 488 to 1,213 s each on 16 vCPUs (AMD EPYC, Intel Xeon).", "r²SCAN response to a field in VASP, 4 runs (98 to 102 atoms): 767 to 2,042 s each on 16 vCPUs (AMD EPYC, Intel Xeon).", "r²SCAN+rVV10 force constants in VASP, 4 runs (98 to 102 atoms): 371 to 873 s each on 16 vCPUs (AMD EPYC).", "r²SCAN+rVV10 elastic constants in VASP, 6 runs (98 to 102 atoms): 841 to 1,990 s each on 16 vCPUs (AMD EPYC, Intel Xeon).", "HSE06 levels in VASP, 4 runs (98 to 102 atoms): 160 to 330 s each on 16 vCPUs (AMD EPYC, Intel Xeon).", "r²SCAN optical spectrum in VASP, 4 runs (98 to 102 atoms): 451 to 709 s each on 16 vCPUs (AMD EPYC, Intel Xeon)."]}